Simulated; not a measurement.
{"formula": "SrGeF6", "space_group": "R-3", "property": "band gap", "method": {"name": "HSE06, without phonons or spin–orbit coupling, but for the values that name the coupling", "program": "dft"}, "notes": ["Coordinates of k are in the reciprocal axes of the conventional cell."], "structure": {"cell": {"a": 5.307, "c": 14.743}, "sites": [["Sr", "3a", 0, 0, 0], ["Ge", "3b", 0, 0, 0.5], ["F", "18f", -0.0139, 0.2689, 0.571]], "relaxed_in": "r²SCAN", "starting_structure": "a calculated one, made by putting other elements into a structure from the Materials Project or the Crystallography Open Database and relaxing it with the learned potential PET-OMat"}, "values": {"band_gap_eV": 8.79, "gap_type": "indirect", "valence_top_at": "zone-boundary point k = (0.5, 0, 0.5)", "conduction_bottom_at": "Γ", "least_direct_gap_eV": 8.94, "least_direct_gap_at": "Γ", "band_gap_with_spin_orbit_eV": 8.79}, "ground_state": {"method": "r²SCAN", "program": "dft", "energy_above_hull_meV_per_atom": 23, "band_gap_eV": 7.3, "magnetic_order": "none"}, "notes_on_the_results": {"notes": ["Spin–orbit coupling doesn't change the gap in r²SCAN on this structure, and so is taken not to change HSE06's.", "The remaining notes are on the crystal's structure and ground state.", "The crystal lies 23 meV per atom above another structure of this formula, one built by analogy with a form of BaGeF₆, in space group R-3m."], "on_the_method": {"known_error": "In our tests on 19 halides to which it gave over 6 eV, HSE06 was 2 eV narrower than the measured gap on average."}}, "run_times": {"this_property": ["HSE06 single point with band energies (8 atoms, 50 k-points, bands at 2 k-points): 8 s on 16 vCPUs (AMD EPYC).", "r²SCAN+SOC single point with band energies (8 atoms, 98 k-points, with a search for the band edges over many further k-points): 7 s on 16 vCPUs (AMD EPYC).", "Together these used 4.0 vCPU-minutes.", "Of these, the runs added for a study of the band edges with spin–orbit coupling (methods run: r²SCAN+SOC) used 1.9 vCPU-minutes.", "A calculation may also rest on runs that weren't added for it."]}}